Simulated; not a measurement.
{"formula": "YPdAgSi2", "space_group": "I-4m2", "property": "relaxed structure and formation energy", "method": {"name": "r²SCAN", "program": "our DFT code", "known_error": "On alloys and other crystals with few anions or none in our tests, it missed measured formation enthalpies by 0.05 eV per atom and volumes by 1.5% on average. Its competing phases and elements may have used any of our builds. Put on one zero, their energies agreed within 0.13 meV per atom in nine of ten, but about one magnetic run in fifty ended in another state."}, "notes": ["A learned potential took the relaxation's first steps, and DFT finished it. No distortion of lower symmetry was looked for, except any that an order of spins or orbitals brings, so the crystal may be unstable against one.", "The hull is built from a list of measured and predicted phases of these elements, in the same method. Most of those were relaxed by a learned potential and then loosely by DFT, which in a few left the potential's cell as it was.", "In our tests the cohesive energies of 22 transition metals missed by 0.4 eV per atom on average, and a compound carries its elements' errors in proportion.", "The states at the Fermi level are averaged over about 0.1 eV.", "The formation energy is relative to hcp Y (ferromagnetic in r²SCAN, unlike the real metal; the moments lower that metal by about 40 meV per Y atom), fcc Pd (ferromagnetic in r²SCAN, unlike the real metal; the moments lower that metal by about 10 meV per Pd atom), fcc Ag and diamond Si.", "Our list of phases has no other structure of this formula, so none was compared."], "structure": {"cell": {"a": 4.12, "c": 10.359}, "sites": [["Y", "2a", 0, 0, 0], ["Pd", "2c", 0, 0.5, 0.25], ["Ag", "2d", 0, 0.5, 0.75], ["Si", "4e", 0, 0, 0.3891]], "relaxed_in": "r²SCAN", "before_relaxation": {"source": "a calculated one from the Open Quantum Materials Database", "space_group": "I-4m2", "cell": {"a": 4.128, "c": 10.354}, "sites": [["Y", "2a", 0, 0, 0], ["Pd", "2c", 0, 0.5, 0.25], ["Ag", "2d", 0, 0.5, 0.75], ["Si", "4e", 0, 0, 0.3895]]}}, "values": {"formation_energy_eV_per_atom": -0.692, "energy_above_hull_meV_per_atom": 22, "cohesive_energy_eV_per_atom": 4.78, "band_gap_eV": 0.0, "states_at_fermi_level_per_eV_per_atom": 0.29, "unenhanced_sommerfeld_coefficient_mJ_per_K2_per_mol_of_atoms": 0.69, "density_g_per_cm3": 6.79, "volume_Å3_per_atom": 17.58, "magnetic_order": "none", "dimensions_of_bonding": 3, "is_polar": false, "nearest_neighbours_Å": {"Si–Si": 2.3, "Ag–Si": 2.51, "Pd–Si": 2.51, "Y–Si": 3.13}, "neighbours": {"Y": "8 Si at 3.13 Å, 4 Pd at 3.31 Å and 4 Ag at 3.31 Å", "Pd": "4 Si at 2.51 Å, 4 Ag at 2.91 Å and 4 Y at 3.31 Å", "Ag": "4 Si at 2.51 Å, 4 Pd at 2.91 Å and 4 Y at 3.31 Å", "Si": "1 Si at 2.30 Å, 2 Pd at 2.51 Å, 2 Ag at 2.51 Å and 4 Y at 3.13 Å"}, "lowest_mixture_of_other_formulas": [{"formula": "YPdSi2", "space_group": "Pnma", "share_of_atoms": 0.8, "formation_energy_eV_per_atom": -0.893, "structure_is_by_analogy": true}, {"formula": "Ag", "share_of_atoms": 0.2}], "energy_above_that_mixture_meV_per_atom": 22}, "repeats": [{"of": "relaxation and ground state", "report": ["VASP relaxed YPdAgSi₂ again in r²SCAN, from our DFT code's structure but with its own starting spins, with VASP's own PAW files and energies of the elements. Our DFT code's values are in brackets.", "It has space group I-4m2, with a = 4.129 Å (4.120 Å), c = 10.322 Å (10.359 Å), and no atom shifted by more than 0.005 Å within the cell.", "Formation energy: −0.690 eV per atom (−0.692).", "Volume: 17.60 Å³ per atom (17.58).", "Gap: 0.00 eV (0.00)."], "run_times": {"this_calculation": ["The learned potential PET-OMat, finite-difference Hessian to precondition DFT's relaxation, 2 runs (5 atoms): 7 to 10 s each on 4 vCPUs (AMD EPYC)."]}}], "notes_on_the_results": {"notes": ["No lower state came from starting with parallel or opposed spins."]}, "run_times": {"relaxation_and_ground_state": ["The learned potential PET-MAD, first guess at the structure, which DFT may not use (5 atoms): 21 s on 4 vCPUs (AMD EPYC).", "Our DFT code, r²SCAN single point, 10 runs: from 8 s (5 atoms, 400 k-points, light settings) to 35 s (10 atoms, 200 k-points, spin-polarised, light settings) on 4 vCPUs (AMD EPYC), summing to 2.5 min.", "Our DFT code, r²SCAN single point (10 atoms, 288 k-points, spin-polarised, light settings): 16 s on 16 vCPUs (AMD EPYC).", "Our DFT code, r²SCAN relaxation, 2 runs (5 atoms): 16 s (512 k-points, 4 steps) and 22 s (972 k-points, 5 steps) on 4 vCPUs (AMD EPYC).", "Our DFT code, r²SCAN single point with band energies (5 atoms, 512 k-points, bands at 210 k-points): 17 s on 4 vCPUs (AMD EPYC).", "Together these used 19 vCPU-minutes."]}}